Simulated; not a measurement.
{"formula": "C8H18N2O9", "space_group": "P2/c", "property": "orbital make-up of the electronic states", "method": {"name": "r²SCAN+rVV10, with Löwdin's projections of the states", "program": "our DFT code", "known_error": "In our tests on 61 crystals, our DFT code and VASP agreed within 0.05 eV on a centre and 1 point on a share nine times in ten, but another choice of orbitals often changes a share by 10 to 60% of itself, and typically moves a centre by 0.1 eV, or by 0.3 for an early metal's d and 0.7 for a metal's p."}, "notes": ["Our DFT code projects the states on free atoms' orbitals, made orthogonal by Löwdin's method, and our own script averages over energy, so counts and shares are approximate.", "A shell's centre is the mean energy of the middle 80% of its filled states, over all its element's atoms, and its marks are the means around their 10% and 90% points. Its count includes its share of the bonds, so a formally empty shell has one too.", "What a shell has below the lowest energy that is counted, as in the 2s bands of N, O and F, is left out, so its count can be short.", "Energies are from the valence-band top, and states are counted down to −12 eV. A shell may have gaps between its marks, so its centre is a mean and needn't be a level. Weight in a distant band can pull a mark far out, and the centre too.", "The shares of the highest filled and the lowest empty state are means over any states that are degenerate with them. Those within 0.3 eV can differ, since a flatter band nearby can outweigh that state.", "The rest of the states lies in shells that aren't named, such as most elements' outer s, or in no orbital, as between the atoms.", "The remaining notes are on the crystal's structure and ground state.", "In a crystal of molecules, the gap in r²SCAN+rVV10 was typically 35 to 45% narrower than by G₀W₀ in our tests."], "structure": {"cell": {"a": 7.764, "b": 8.768, "c": 10.286, "beta": 121.2}, "sites": [["C", "4g", 0.2038, 0.0479, 0.1818], ["C", "4g", 0.2413, 0.2033, 0.1371], ["C", "4g", 0.2564, 0.0916, 0.6204], ["C", "4g", 0.4666, 0.4583, 0.5477], ["H", "4g", 0.0732, 0.292, 0.718], ["H", "4g", 0.0464, 0.0414, 0.1509], ["H", "4g", 0.1608, 0.485, 0.906], ["H", "4g", 0.2088, 0.3553, 0.5176], ["H", "4g", 0.2243, 0.3545, 0.3606], ["H", "4g", 0.2907, 0.0419, 0.3061], ["H", "4g", 0.3587, 0.0916, 0.0457], ["H", "4g", 0.4496, 0.3526, 0.906], ["H", "4g", 0.5143, 0.4696, 0.3597], ["O", "2e", 0, 0.6416, 0.25], ["O", "4g", 0.1878, 0.3207, 0.1707], ["O", "4g", 0.2029, 0.2193, 0.6413], ["O", "4g", 0.3365, 0.2063, 0.0628], ["O", "4g", 0.3493, 0.072, 0.5502], ["N", "4g", 0.2505, 0.419, 0.453]], "relaxed_in": "r²SCAN+rVV10", "starting_structure": "a measured one from the Crystallography Open Database"}, "values": {"filled_shells": {"C 2p": {"electrons_per_atom": 2.4, "centre_eV": -4.99, "lower_mark_eV": -8.0, "upper_mark_eV": -2.0}, "H 1s": {"electrons_per_atom": 0.5, "centre_eV": -5.62, "lower_mark_eV": -9.0, "upper_mark_eV": -2.5}, "O 2p": {"electrons_per_atom": 4.7, "centre_eV": -2.96, "lower_mark_eV": -7.4, "upper_mark_eV": -0.4}, "N 2p": {"electrons_per_atom": 3.9, "centre_eV": -6.49, "lower_mark_eV": -8.6, "upper_mark_eV": -3.3}}, "shares_within_0.3_eV_of_the_valence_band_top_percent": {"O 2p": 86, "C 2p": 9, "N 2p": 2, "H 1s": 1, "the rest": 3}, "shares_within_0.3_eV_of_the_conduction_band_bottom_percent": {"C 2p": 49, "O 2p": 31, "H 1s": 13, "the rest": 6}, "shares_of_the_highest_filled_state_percent": {"O 2p": 85, "C 2p": 9, "N 2p": 3, "the rest": 2}, "shares_of_the_lowest_empty_state_percent": {"C 2p": 45, "O 2p": 30, "H 1s": 19, "the rest": 6}}, "ground_state": {"method": "r²SCAN+rVV10", "program": "our DFT code", "energy_above_hull_meV_per_atom": 99, "magnetic_order": "none"}, "notes_on_the_results": {"notes": ["The remaining notes are on the crystal's structure and ground state.", "Its volume ends 7% smaller than in the measured structure from which it began. The calculation leaves out thermal and zero-point expansion."]}, "run_times": {"this_property": ["Our DFT code, r²SCAN+rVV10 single point with density of states (74 atoms, 36 k-points, 392-point k-mesh for the density of states): 87 s on 16 vCPUs (AMD EPYC)."]}}